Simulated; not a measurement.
{"formula": "Mg4MnS5", "space_group": "C2/m", "property": "effective masses", "method": {"name": "r²SCAN without spin–orbit coupling or phonons, as the bare bands' conductivity masses, averaged over each edge's carriers at 300 K", "program": "The DFT code and BoltzTraP2 26.3.1", "known_error": "We have no test on magnets or on bands as narrow as its electrons', whose masses depend strongly on the functional, and whose real carriers often hop as small polarons."}, "notes": ["A carrier's mass is the harmonic mean over directions.", "The distance to the next band is the least at one k-point, among the states within 0.1 eV of the edge.", "The masses are averaged over magnetic domains.", "The moments are held in their order, which a real crystal may have lost at 300 K. Another order, even of nearly the same energy, can halve or double a heavy mass.", "The magnetic cell is 4 times as large as the crystal's primitive cell. That folds the bands, so the next band can be the same one, brought from another wavevector.", "The remaining notes are on the crystal's structure and ground state.", "A non-collinear magnetic order, of which none was calculated, may be lower.", "r²SCAN can choose the wrong magnetic order, or give one to a crystal that really has none."], "caution": "Some of these results are doubtful; see the notes after them.", "structure": {"cell": {"a": 12.201, "b": 3.679, "c": 9.012, "beta": 119.5}, "sites": [["Mg", "4i", 0.2004, 0, 0.7999], ["Mg", "4i", 0.4005, 0, 0.6008], ["Mn", "2a", 0, 0, 0], ["S", "2c", 0, 0, 0.5], ["S", "4i", 0.1999, 0, 0.3], ["S", "4i", 0.4, 0, 0.0999]], "relaxed_in": "r²SCAN", "starting_structure": "a calculated one from the Alexandria database"}, "values": {"electron_mass_mₑ": 3.7, "electron_masses_by_direction_mₑ": {"at 2° from a": 2.3, "along b": 3.0, "at 2° from the normal to the ab plane": 31}, "electron_density_of_states_mass_mₑ": 5.0, "effective_density_of_conduction_states_at_300_K_per_cm3": 2.8e+20, "distance_to_the_next_conduction_band_of_its_spin_eV": 0.02, "hole_mass_mₑ": 2.8, "hole_masses_by_direction_mₑ": {"at 9° from [101]": 2.0, "along b": 2.5, "at 11° from [10−1]": 5.5}, "hole_density_of_states_mass_mₑ": 4.3, "effective_density_of_valence_states_at_300_K_per_cm3": 2.3e+20, "distance_to_the_next_valence_band_of_its_spin_eV": 0.02}, "ground_state": {"method": "r²SCAN", "program": "dft", "energy_above_hull_meV_per_atom": 15, "magnetic_order": "antiferromagnetic"}, "notes_on_the_results": {"notes": ["HSE06 puts a band edge in another valley, so the masses may differ from these.", "The remaining notes are on the crystal's structure and ground state.", "Without a U, the gap in r²SCAN of a compound with moments on an open d shell can be several times too narrow."]}, "run_times": {"this_property": ["r²SCAN single point with band energies, 5 runs (40 atoms, 72 k-points, spin-polarised): from 62 s (bands at 43 k-points) to 10 min (bands at 264 k-points) on 16 vCPUs, summing to 24 min.", "BoltzTraP2, band interpolation and Boltzmann transport (40 atoms, 22 bands, 551 irreducible k-points): 9 s on 4 vCPUs (AMD EPYC).", "Together these used 6.3 vCPU-hours."]}}